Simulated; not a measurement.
{"fragment": "SiH2Cl2", "formula": "SiH2Cl2", "covered_by": "CO*, 4 in the cell, or 3.0 a nm²", "face": "Mo₃Si(110)", "about": "Part of a network of reactions for the thermal atomic layer deposition of Mo3Si on itself. The slab was cut from the crystal at rev-vdW-DF2's lattice (a = 4.891 Å), and is 6.7 Å thick, with its lowest 44% of atoms held and Si outermost. In rev-vdW-DF2 it had the lowest surface energy of 15 endings of 5 low-index faces that aren't polar, each in its smallest cell, at chemical potentials midway between those of the film's equilibria with its two neighbouring solids. In rev-vdW-DF2's tests of this slab with Cl, CO and an adatom, a finer k-mesh than the energies' moved an energy of adsorption by up to 0.008 eV (0.5%), a wider cell (where the site was the same) by 0.005 eV (0.3%), and more held layers by 0.05 eV (3.1%), where the percentages are of those energies' mean size.", "method": "Plane-wave PAW DFT in our DFT code. rev-vdW-DF2 made the structures and vibrations, from starts that learned potentials proposed, and r²SCAN+rVV10, optB88-vdW and RPBE are single points on those structures. optB88-vdW is close kin to rev-vdW-DF2, so their agreement shows little. RPBE has no dispersion, so it binds large fragments too weakly, to the slab and to each other. A star marks what is adsorbed. Energies are electronic, with no zero-point energy unless they say so. PET-MAD ran with D3 dispersion. The slab is Mo48Si24, with its lowest 32 atoms held, in a cell of 1.35 nm² by 30 Å, with a dipole correction. Its k-mesh is 2×2 shifted for structures and 3×3 shifted for energies, which are extrapolated from a Gaussian smearing of 0.2 eV. Each energy had a search for lower electronic states. rev-vdW-DF2's also tested for a magnet, and the other methods have spin only where it found one. In a bond or a structure the slab's atoms are marked (s) and the layer's (l), and z is from the slab's highest atom under the layer alone. Atoms count as bonded within 1.22 times the sum of their covalent radii plus 0.1 Å, and hollows of different stacking aren't told apart. Wavenumbers are with the slab held still, so by the reduced mass the stretch of a bond to one of its atoms is too low, by up to about half where that atom is much the lighter. The layer is held still too, so the stretch of a heavy atom's bond to one of its light atoms can be several times too low. The layer's copies are spectators, and whatever the equation names is added to them. Every structure has that same count, which stay whole on the slab but are arranged anew, and its energy is taken against the layer alone, as its own search arranged it, which needn't be the lowest way. What is added can squeeze the spectators into the rest of a small cell, which can cost more than on a wide face at this coverage. Only a metal atom that is added, bare or in a complex, may bond to spectators, and not if one of its ligands is their like. Any other bond to one counts as another species, and so as another step. Whether such a layer would form, or last at a process's temperature, isn't tested here.", "the_layer_alone_in_rev-vdW-DF2": {"copies_by_their_bonds": {"C to 1 Mo": 4}}, "known_errors": ["Against 9 binding energies of H, O and small molecules on Ru, Rh and Ir, derived from measurements, the mean absolute error was 0.33 eV (29% of the mean size) in rev-vdW-DF2, 0.49 (43%) in r²SCAN+rVV10, 0.33 (29%) in optB88-vdW and 0.29 (25%) in RPBE. In rev-vdW-DF2, all of them were too strong. RPBE's error is mostly that of NH₃ and two alkanes, which it binds too weakly or not at all. In rev-vdW-DF2, 7 differences between them of over 0.2 eV (0.61 on average) were 25% off, and 100% had the right sign. So rev-vdW-DF2 missed our pass mark (0.2 eV and 25%, with differences under 50% off and 85% right in sign). Trends between faces are barely tested. No measured case had a halogen, a precursor or a large ligand, or was on Mo or a compound.", "That check is of clean faces. Among spectators only two values were checked, water's binding among O on Ru and CO's barrier to burning among O on Rh (with 0.44 of a layer, against the measured 0.5), and the mean absolute error was 0.18 eV (20% of the mean size) in rev-vdW-DF2, 0.33 (37%) in r²SCAN+rVV10, 0.18 (21%) in optB88-vdW and 0.27 (30%) in RPBE. These are too few for a pass.", "A lower arrangement may exist. A fragment that is no step's reactant has seldom had such a start.", "Of 161 random states and tops on covered faces, a search twice as long from another seed found one lower by over 0.1 eV for 29 (18%), by 1.12 eV at most, and only a higher one for 25. It found one for 1 of the 2 that had none.", "In 14 random cases with no spin in the narrower cells, VASP's r²SCAN+rVV10 gave the saddles' heights over their two ends within 0.008 eV of this program's on average (1.0% of their mean size), and 0.04 eV at worst."], "search": "The learned potential PET-MAD relaxed 56 starts, and then 32 changes to the lowest. The starts brought the free molecule down onto the layer or into a hole in it, or took its poses from the clean face, so a lower form may lie behind a barrier. Some were set aside, as it broke up (13 starts). Another learned potential relaxed the lowest again. DFT relaxed 6 of the proposed structures.", "reaction": "SiH2Cl2(g) → SiH2Cl2*", "its_energy_eV": {"covered": {"rev-vdW-DF2": -1.46, "r²SCAN+rVV10": -1.56, "optB88-vdW": -1.35, "RPBE": -0.64, "range": "0.92 eV, 73% of their mean size (0.21 eV without RPBE)", "signs": "agree"}, "clean": {"rev-vdW-DF2": -1.57, "r²SCAN+rVV10": -1.67, "optB88-vdW": -1.44, "RPBE": -0.77}}, "rise_from_the_clean_face_eV": {"rev-vdW-DF2": 0.1, "r²SCAN+rVV10": 0.11, "optB88-vdW": 0.09, "RPBE": 0.13, "range": "0.04 eV, 37% of their mean size (0.02 eV without RPBE)", "signs": "agree"}, "entrance": "PET-MAD pressed the molecule through the layer onto the slab and lifted it off in several ways, and DFT relaxed only the highest point of the lowest one or two, with the height of its centre held and springs that keep its bonds from stretching far, which can raise it. A point whose layer then moved by over 0.8 Å is passed over, so the easiest way in may be lower. It lay 3.6 Å from the slab, and at -0.30 eV against the free molecule in rev-vdW-DF2. So no clear barrier over the gas was seen, but the potential may hide one further in.", "in_rev-vdW-DF2": {"bonded": "Si to 2 Mo and 2 Si; H to 1 Mo (×2)", "bonded_on_the_clean_face": "Si to 2 Mo and 2 Si; H to 1 Mo (×2)", "bonds_to_the_slab_Å": {"Si2–Mo(s)": [2.6, 2.6], "Si2–Si(s)": [2.74, 2.74], "H3–Mo(s)": [1.82], "H4–Mo(s)": [1.82]}, "own_bonds_Å": {"Cl1–Si2": 2.1, "Si2–H3": 1.69, "Si2–H4": 1.69, "Si2–Cl5": 2.1}, "bader_charge_e": -0.46, "bader_charges_e": {"Cl1": -0.71, "Si2": 1.98, "H3": -0.51, "H4": -0.51, "Cl5": -0.71}, "work_function_eV": {"the_layer_alone": 5.27, "with_it": 5.45}, "wavenumbers_cm-1": "49 69 78 129 138 233 246 474 478 598 616 1137 1164 1521 1532", "to_the_nearest_spectators_Å": ["Cl5–O(l) 4.53", "Cl1–O(l) 4.54", "H3–C(l) 4.66"], "structure_Å": "Cl1 0.00 0.00 3.03; Si2 1.53 0.51 1.68; H3 0.98 2.08 1.40; H4 2.08 -1.07 1.40; Cl5 3.06 1.01 3.03; Mo(s) 1.95 -0.98 -0.41; Mo(s) 1.11 1.99 -0.41; Si(s) -0.49 -0.14 -0.05; Si(s) 3.55 1.16 -0.05; O(l) 5.88 4.54 2.73; O(l) -2.83 -3.53 2.73; C(l) -2.84 4.74 1.62"}, "doubts": ["Some of these results are doubtful; see the notes after them."], "notes_on_the_results": {"doubts": ["In rev-vdW-DF2 1 of 6 starts of SiH2Cl2* didn't stay as they were. The lowest of those became SiHCl2* + H*, 0.28 eV above the given state, which may be short-lived.", "On PET-MAD 13 of 56 starts of SiH2Cl2* broke up, so it may split where it reaches the slab, as most of those starts put it in a ready hole in the layer. Its state is only the lowest that stayed whole.", "In rev-vdW-DF2 2 of 3 starts of SiH2Cl2* on the clean face didn't stay as they were. The lowest of those became SiHCl2* + H*, 0.31 eV above the given state, which may be short-lived."]}, "run_times": ["a search for a fragment's layers with the learned potential PET-MAD (112 atoms): 2,717 s on 16 vCPUs (AMD EPYC).", "anneals by molecular dynamics, and relaxations with a learned potential, and not DFT (80 atoms): 145 s on one shared H100.", "relaxations with a learned potential, and not DFT, 2 runs (80 to 85 atoms): 1 to 2 s each on one shared H100.", "rev-vdW-DF2 relaxation of a slab in our DFT code, 11 runs (80 to 85 atoms): 59 to 331 s each on 16 vCPUs (AMD EPYC, Intel Xeon).", "rev-vdW-DF2 single point on a slab in our DFT code, with a search for lower electronic states, 7 runs (80 to 85 atoms): 68 to 449 s each on 16 vCPUs (AMD EPYC, Intel Xeon).", "a search for a fragment's poses with the learned potential PET-MAD (77 atoms): 263 s on 16 vCPUs (AMD EPYC).", "a search for a fragment's poses among spectators with the learned potential PET-MAD (85 atoms): 666 s on 16 vCPUs (Intel Xeon).", "r²SCAN+rVV10 single point on a slab in our DFT code, with a search for lower electronic states, 4 runs (80 to 85 atoms): 177 to 345 s each on 16 vCPUs (AMD EPYC, Intel Xeon).", "optB88-vdW single point on a slab in our DFT code, with a search for lower electronic states, 4 runs (80 to 85 atoms): 64 to 157 s each on 16 vCPUs (AMD EPYC, Intel Xeon).", "RPBE single point on a slab in our DFT code, with a search for lower electronic states, 4 runs (80 to 85 atoms): 49 to 163 s each on 16 vCPUs (AMD EPYC, Intel Xeon).", "rev-vdW-DF2 force constants of an adsorbate by finite differences in our DFT code (85 atoms): 660 s on 16 vCPUs (AMD EPYC).", "rev-vdW-DF2 relaxation with a molecule's height held in our DFT code, with the learned potential PET-MAD choosing the steps, 2 runs (85 atoms): 77 to 139 s each on 16 vCPUs (AMD EPYC)."]}